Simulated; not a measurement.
{"formula": "CuNiRhF6", "space_group": "P4_2nm", "property": "dielectric response", "method": {"name": "PBEsol+U (U = 7 eV on Cu and 6.2 eV on Ni) perturbation theory, at 0 K, in its magnetic order", "program": "dft", "known_error": "In our tests of PBEsol on magnetic insulators, nearly all with a U, the electronic permittivity was typically 17% above the measured one (17 crystals, whose mean errors ran from 5 to 40%), and the static one typically 15% off, mostly too high, and at worst by about 43% (19, many measured at room temperature), but no tested crystal had a moment on a 4d or 5d metal."}, "notes": ["The indices and the reflectance, at normal incidence, hold well below the gap and above the vibrations, and the polarisability is by Clausius and Mossotti's relation. A single permittivity is a mean over directions, and the single index and the reflectance follow from the mean electronic permittivity. The principal indices are listed lowest first, and the birefringence is their spread.", "Tensors have x along a and y in the plane of a and b, and a Born tensor is that of the atom at its site's listed position, with a row for each direction of the field. An element's sites are numbered in the structure's order.", "The listed frequencies are harmonic, at Γ and transverse, with each degenerate set given once. Stability away from Γ wasn't calculated.", "The static permittivity is for a cell that keeps its shape, so it leaves out any part from a piezoelectric strain.", "The remaining notes are on the crystal's structure and ground state.", "r²SCAN+U can choose the wrong magnetic order, or give one to a crystal that really has none."], "caution": "Some of these results are doubtful; see the notes after them.", "values": {"static_permittivity": 6.92, "electronic_permittivity": 3.79, "ionic_permittivity": 3.12, "refractive_index": 1.95, "principal_refractive_indices": [1.945, 1.945, 1.951], "birefringence": 0.006, "reflectance_below_the_gap": 0.103, "electronic_polarisability_Å3_per_formula_unit": 12.4, "static_permittivity_tensor": [[7.01, 0, 0], [0, 7.01, 0], [0, 0, 6.73]], "electronic_permittivity_tensor": [[3.78, 0, 0], [0, 3.78, 0], [0, 0, 3.81]], "born_charges_e": [{"site": "Cu", "mean": 1.42, "tensor": [[1.31, -0.02, 0], [-0.02, 1.31, 0], [0, 0, 1.64]]}, {"site": "Ni", "mean": 2.39, "tensor": [[2.32, -0.25, 0], [-0.25, 2.32, 0], [0, 0, 2.53]]}, {"site": "Rh", "mean": 2.57, "tensor": [[2.47, -0.5, 0], [-0.5, 2.47, 0], [0, 0, 2.78]]}, {"site": "F1", "mean": -0.97, "tensor": [[-0.71, -0.3, 0.3], [-0.3, -0.71, 0.3], [0.1, 0.1, -1.49]]}, {"site": "F2", "mean": -1.1, "tensor": [[-1.3, -0.86, 0.28], [-0.86, -1.3, 0.28], [0.17, 0.17, -0.69]]}, {"site": "F3", "mean": -1.13, "tensor": [[-1.05, -0.62, -0.41], [-0.62, -1.05, -0.41], [-0.41, -0.41, -1.29]]}], "infrared_active_frequencies_cm-1": [67, 81, 122, 145, 167, 188, 208, 221, 240, 251, 267, 307, 326, 331, 343, 407, 473, 478, 485, 492, 493, 528], "permittivity_that_each_adds": [0.12, 0.04, 0.56, 0.16, 0.3, 0.08, 0.3, 0.0, 0.2, 0.01, 0.09, 0.0, 0.05, 0.0, 0.05, 0.25, 0.55, 0.0, 0.05, 0.19, 0.11, 0.01], "other_optical_frequencies_cm-1": [24, 87, 129, 172, 183, 188, 202, 210, 219, 340, 368, 415, 486, 519, 550], "highest_polar_longitudinal_frequency_cm-1": 549}, "structure": {"cell": {"a": 4.704, "c": 9.607}, "sites": [["Cu", "2a", 0, 0, 0], ["Ni", "2a", 0, 0, 0.3334], ["Rh", "2a", 0, 0, 0.667], ["F", "4c", 0.1939, 0.1939, 0.5005], ["F", "4c", 0.197, 0.197, 0.1717], ["F", "4c", 0.2007, 0.2007, 0.8299]], "relaxed_in": "r²SCAN+U (U = 2.4 eV on Ni)", "starting_structure": "a calculated one from the Alexandria database"}, "ground_state": {"method": "r²SCAN+U", "program": "dft", "energy_above_hull_meV_per_atom": 100, "magnetic_order": "ferrimagnetic"}, "notes_on_the_results": {"notes": ["In r²SCAN+U the gap is under 0.3 eV, so the crystal was relaxed again in PBEsol+U, with a U of 7 eV on Cu and 6.2 eV on Ni. These results are for that crystal, and the structure that is given is the one from which it began. The new cell is 1.5% larger, and its gap on the k-mesh is 1.46 eV.", "The least direct gap is only 1.50 eV in PBEsol+U, whose gaps are usually too narrow, so the electronic permittivity and the figures that grow with it may be too large. In our tests r²SCAN's ε∞ was 7% above measurement in GaAs, but 29% in Cu₂O, whose band edge has d states.", "Of the 3.12 that the ions add to the mean permittivity, 0.56 comes from the vibration at 122 cm⁻¹ (kinetic energy 61% Cu and 29% F), 0.55 from that at 473 cm⁻¹ (75% F and 25% Rh) and 0.30 from that at 208 cm⁻¹ (51% Ni and 42% F). The lowest vibration that adds 0.1 or more is at 67 cm⁻¹ (71% Cu, 15% F and 12% Rh), and adds 0.12. The polar vibrations' mean frequency, weighted by what each adds and taken over inverse squares, is 169 cm⁻¹.", "The lowest optical vibration's kinetic energy is 100% F, and the highest one's 78% F and 20% Rh.", "The lowest vibration at Γ, at 24 cm⁻¹, is too near zero to tell whether the crystal would distort.", "The stiffness against its softest strain is too small, or too uncertain, to tell whether the structure is mechanically stable.", "With so narrow a gap the electronic permittivity can be far off.", "The remaining notes are on the crystal's structure and ground state.", "The crystal has moments on Cu, which has no U, and in our tests on such compounds so narrow a gap in r²SCAN+U was typically a seventh of HSE06's."]}, "run_times": {"this_property": ["PBEsol+U single point, 2 runs (18 atoms, spin-polarised): 18 s (75 k-points) and 40 s (192 k-points) on 4 vCPUs (Intel Xeon).", "PBEsol+U relaxation (18 atoms, 75 k-points, spin-polarised, 7 steps): 13 s on 16 vCPUs (Intel Xeon).", "PBEsol+U single point with band energies, 2 runs (18 atoms, 192 k-points, spin-polarised): 16 s (bands at 31 k-points) and 22 s (bands at 48 k-points) on 16 vCPUs (Intel Xeon).", "PBEsol+U single point with band energies (18 atoms, 192 k-points, bands at 17 k-points, spin-polarised): 42 s on 4 vCPUs (Intel Xeon).", "PBEsol+U DFPT Γ-point phonons, permittivity and Born charges with their ground state (18 atoms, 100 k-points, further k-points of its own for the field's response, spin-polarised): 4.4 min on 16 vCPUs (AMD EPYC).", "Together these used 90 vCPU-minutes."]}}